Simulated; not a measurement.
{"material": "amorphous SiO₂/largely crystalline HfO₂ with an oxide layer of 50% Ce and 50% Gd, at 10.9×10¹⁴ cations/cm²", "family": "thinner and thicker dipole layers between amorphous silica and largely crystalline hafnia", "design": {"dopant": "Ce", "codopant": "Gd", "share": 50, "cations": 12}, "added_cations_1e14_per_cm2": {"Ce": 5.44, "Gd": 5.44}, "method": "Learned potentials made this structure. NEP89 quenched the two films, and PET-MAD relaxed them, and then, with every mass set to 25 u, melted the middle of the stack at 5000 K, held it at 3200 K for 4.5 ps, cooled it to 1400 K in 9 ps and then to 100 K, and relaxed it. r²SCAN in VASP at 420 eV (PAW, Γ point, dipole correction) then relaxed it for up to 12 steps, towards 0.12 eV/Å. Atoms tagged 0 stayed where the potentials put them, and those tagged 2 moved as one body. A threshold shift is the vacuum step of a blank, which is the same stack with a layer of HfO₂, less this stack's. The learned potential is poor for open 4f shells, so it melted Y in place of Gd, and only the DFT relaxation tells the two apart. There Gd is trivalent, with its 4f electrons held in the core, so their levels are left out of the gap. Our DFT code has no PAW file of Eu, Gd or Yb with 4f in the core, so VASP calculated these cells. The undoped ones are our DFT code's. The blank's layer has as many cations as this one. What HSE06 adds to the blank is taken from a blank with eight. No cell was tested for whether bonds still join the silica to the hafnia.", "check_against_measurements": "At this dose the method failed its check. With La, Al and Y, mean shifts from the blank were 0.37 V off, where predicting no shift gives 0.29, though the three came out in the measured order. From the stack with no layer, which wasn't the check's zero, they were 0.20 V off. The measured values were interpolated or scaled from other doses, and the other elements and quantities are unchecked at this one. No measured shift was compared for Ce. Measured with Gd alone, in other stacks: about −0.35 V from a cap of unknown dose, though +0.11 V without the gate's silicon overlayer (Caraveo-Frescas et al., Applied Physics Letters, 2012).", "limits": "There is no silicon channel, gate metal or fixed charge, and the layer was put at the interface by hand. The potentials have no explicit long-range electrostatics. PET-MAD's energies favour large dipoles more than r²SCAN's do, so it probably exaggerates differences between layers. The slab's free faces can set its gap. The melt's height is fixed by an assumed volume for each oxide, which the added thickness mostly repeats.", "note": "This is one small glass. Its step scatters from glass to glass by 0.6 to 1.2 V, depending on the layer, so only the mean of many is a prediction. A state's shares are of its weight inside VASP's PAW spheres, and another division would give other shares.", "zero_of_the_shifts": "The blank only adds HfO₂ to HfO₂, which should shift nothing, yet its vacuum step lies 0.41 ± 0.05 V from that of the stack with no layer, for an unknown cause. So the zero of these shifts is unsure by about that much, and those from the blank were mostly more negative than the measured ones.", "threshold_shift_of_all_cells_V": {"mean": -0.702, "standard_error": 0.07, "cells": 125, "mean_from_the_stack_with_no_layer": -0.285}, "r2SCAN": {"vacuum_step_hafnia_less_silica_eV": -0.16, "slab_gap_eV": 1.223, "highest_filled_state_shares": {"O": 0.94, "Si": 0.0, "Hf": 0.06, "Gd": 0.0, "Ce": 0.0}, "lowest_empty_state_shares": {"O": 0.01, "Si": 0.0, "Hf": 0.0, "Gd": 0.0, "Ce": 0.99}, "threshold_shift_V": -1.193, "largest_force_left_eV_per_angstrom": 0.302, "dopants": {"Ce": {"effective_coordination_number": 5.13, "oxygen_bond_angstrom": 2.245, "share_of_its_oxygens_on_Si": 0.42, "share_of_its_oxygens_on_Hf": 0.5}, "Gd": {"effective_coordination_number": 5.38, "oxygen_bond_angstrom": 2.303, "share_of_its_oxygens_on_Si": 0.52, "share_of_its_oxygens_on_Hf": 0.55}}, "Si_O_Si_bridges": 38, "oxygens_on_one_Si": 20, "O_O_bonds": 0}, "structure_from_the_learned_potentials": {"cell_angstrom": [10.5, 10.5, 31.0], "elements": "O O O O Si Si O Si Si Si Si O O Si O O O O Si O O O Si O O O Si Si O Si Si Si Si O O O O Si O O O Si O Si O O O O Si O O O O O O Si Si O Si O O O O O Si O O O O Si O O Hf O O O O O O O O O O O O O O Hf O Hf O Hf O O Hf O O O O O Hf Hf O Hf O O O O O Hf O Hf Hf Hf O Hf O Hf O Hf O O O O O O Hf Hf Hf O Hf O O O Hf Hf Hf O O O O Hf Hf O O O O Gd O O Ce O O O Ce Gd O O O O O Gd O O Ce Gd O Gd O O Ce O Gd O Ce Ce O", "tags": "111001101011111101001001001001000101011101111011100000110100111010100101112111121122211222112212121121212222222112221212121211122212112121121112111111111111111111111111111111111", "positions_angstrom": [[10.199, 1.748, 10.206], [5.371, 2.998, 15.325], [9.719, 7.604, 16.94], [1.158, 9.436, 7.358], [10.282, 9.322, 8.165], [1.564, 7.109, 12.316], [6.302, 0.735, 12.124], [3.871, 9.848, 6.673], [1.16, 1.86, 10.784], [7.702, 5.45, 6.624], [3.488, 0.39, 9.457], [2.45, 5.169, 14.738], [4.769, 6.65, 11.227], [8.544, 7.528, 15.829], [6.823, 7.136, 12.798], [8.796, 5.216, 12.181], [6.388, 6.367, 6.425], [9.138, 10.061, 12.14], [8.786, 3.986, 9.017], [4.925, 8.612, 6.503], [10.217, 4.624, 9.46], [4.45, 1.598, 8.994], [5.206, 7.167, 7.186], [7.459, 1.197, 14.457], [5.641, 7.363, 8.751], [8.546, 9.056, 5.585], [7.923, 6.543, 11.763], [4.771, 2.083, 7.481], [7.656, 3.997, 5.89], [1.24, 4.801, 10.039], [1.164, 9.407, 5.747], [3.706, 4.853, 8.081], [9.131, 0.048, 5.988], [4.885, 4.926, 9.231], [3.899, 6.18, 7.145], [6.729, 9.732, 10.201], [9.299, 10.493, 7.617], [5.889, 8.625, 16.996], [7.106, 6.028, 10.462], [1.681, 3.434, 10.803], [9.624, 7.906, 7.704], [9.947, 8.921, 11.331], [3.089, 7.601, 12.697], [8.112, 3.76, 11.999], [4.071, 10.254, 10.83], [0.422, 7.996, 5.338], [2.04, 0.96, 9.748], [0.97, 8.6, 11.83], [5.608, 6.227, 9.915], [3.931, 3.467, 7.249], [6.352, 2.299, 7.349], [4.395, 0.877, 6.438], [0.125, 0.099, 5.281], [2.744, 9.601, 5.488], [5.255, 8.99, 12.609], [1.394, 1.841, 16.86], [9.46, 7.758, 6.068], [8.872, 8.898, 15.028], [7.792, 2.586, 6.695], [8.871, 6.288, 5.848], [1.448, 6.033, 11.085], [5.804, 9.86, 15.92], [0.659, 6.732, 13.58], [8.246, 1.367, 5.705], [5.622, 9.999, 11.29], [8.867, 2.793, 7.906], [1.54, 1.387, 12.308], [2.251, 5.004, 8.78], [7.91, 5.144, 8.23], [4.941, 7.314, 12.71], [3.472, 9.816, 8.261], [10.155, 9.43, 9.774], [0.219, 6.763, 18.542], [10.44, 5.75, 20.346], [1.536, 9.456, 25.716], [3.13, 4.173, 19.778], [6.972, 7.539, 16.314], [0.244, 2.77, 21.312], [5.183, 5.759, 20.546], [6.778, 5.958, 25.719], [2.002, 6.394, 17.395], [3.101, 2.429, 22.032], [1.85, 7.706, 23.899], [9.593, 9.461, 25.666], [9.59, 5.965, 25.674], [6.17, 0.314, 20.793], [6.527, 9.159, 18.362], [5.63, 0.708, 25.288], [4.38, 4.216, 23.706], [8.222, 5.962, 24.197], [3.473, 9.446, 21.994], [4.522, 7.523, 21.546], [4.38, 0.709, 23.701], [7.106, 4.21, 23.903], [3.281, 6.764, 15.733], [7.105, 0.71, 23.903], [3.219, 5.978, 22.163], [4.336, 5.968, 25.664], [9.04, 7.96, 19.682], [2.501, 8.608, 15.269], [5.634, 4.21, 25.291], [4.405, 0.816, 21.57], [7.104, 7.71, 23.906], [4.164, 4.292, 21.475], [1.853, 0.708, 23.899], [9.632, 0.71, 23.713], [9.592, 2.46, 25.668], [6.779, 9.46, 25.719], [1.851, 4.212, 23.894], [2.968, 9.458, 24.183], [4.337, 9.461, 25.656], [9.732, 0.892, 21.567], [2.11, 9.313, 20.097], [0.388, 0.708, 25.294], [9.632, 4.212, 23.714], [5.63, 7.709, 25.292], [3.352, 0.576, 19.919], [0.388, 4.209, 25.295], [1.023, 8.144, 21.252], [0.386, 7.707, 25.297], [0.842, 0.344, 20.606], [1.534, 5.955, 25.717], [8.763, 9.453, 21.961], [1.535, 2.462, 25.71], [1.497, 2.602, 15.417], [1.132, 8.7, 18.436], [7.026, 2.097, 20.129], [2.971, 5.96, 24.186], [8.22, 9.46, 24.195], [4.338, 2.461, 25.655], [9.402, 4.255, 21.4], [6.779, 2.46, 25.715], [6.33, 8.181, 21.225], [4.49, 7.866, 17.156], [8.222, 2.46, 24.194], [9.711, 7.549, 21.534], [2.969, 2.461, 24.181], [8.316, 3.731, 19.78], [8.296, 2.438, 22.039], [9.633, 7.707, 23.713], [8.521, 5.95, 22.128], [5.788, 2.18, 13.544], [7.468, 9.291, 20.111], [4.38, 7.708, 23.703], [3.527, 7.822, 19.844], [2.849, 1.227, 17.211], [0.811, 2.735, 18.089], [1.908, 2.318, 19.966], [9.267, 3.306, 15.489], [6.518, 2.01, 18.222], [2.636, 9.965, 13.462], [8.591, 6.144, 15.008], [4.318, 3.165, 12.494], [4.606, 5.411, 16.619], [2.635, 3.24, 13.533], [3.951, 5.979, 18.679], [9.067, 7.585, 11.34], [0.79, 10.352, 14.283], [5.477, 2.736, 21.201], [6.802, 3.85, 12.946], [4.029, 0.992, 14.082], [5.022, 1.353, 16.743], [0.098, 0.843, 16.587], [8.562, 0.698, 19.933], [8.925, 3.342, 17.657], [7.138, 9.683, 14.026], [0.444, 3.74, 13.454], [8.298, 0.923, 10.625], [4.842, 6.731, 14.238], [8.837, 2.379, 12.38], [0.182, 5.123, 15.024], [7.937, 3.434, 10.332], [0.61, 9.263, 16.272], [10.044, 5.12, 17.493], [9.936, 1.682, 14.224], [6.355, 5.113, 15.423], [7.261, 4.573, 17.095]]}, "structure_after_r2SCAN": {"cell_angstrom": [10.5, 10.5, 31.0], "elements": "O O O O Si Si O Si Si Si Si O O Si O O O O Si O O O Si O O O Si Si O Si Si Si Si O O O O Si O O O Si O Si O O O O Si O O O O O O Si Si O Si O O O O O Si O O O O Si O O Hf O O O O O O O O O O O O O O Hf O Hf O Hf O O Hf O O O O O Hf Hf O Hf O O O O O Hf O Hf Hf Hf O Hf O Hf O Hf O O O O O O Hf Hf Hf O Hf O O O Hf Hf Hf O O O O Hf Hf O O O O Gd O O Ce O O O Ce Gd O O O O O Gd O O Ce Gd O Gd O O Ce O Gd O Ce Ce O", "tags": "111001101011111101001001001001000101011101111011100000110100111010100101112111121122211222112212121121212222222112221212121211122212112121121112111111111111111111111111111111111", "positions_angstrom": [[10.16, 1.741, 10.122], [5.675, 2.708, 15.443], [9.801, 7.459, 16.813], [1.158, 9.436, 7.358], [10.282, 9.322, 8.165], [1.53, 7.026, 12.356], [6.261, 0.659, 12.125], [3.871, 9.848, 6.673], [1.125, 1.81, 10.687], [7.702, 5.45, 6.624], [3.462, 0.404, 9.433], [2.497, 5.071, 14.449], [4.768, 6.572, 11.182], [8.674, 7.412, 15.657], [6.92, 7.219, 12.727], [8.771, 5.157, 12.154], [6.388, 6.367, 6.425], [9.118, 9.976, 12.1], [8.786, 3.986, 9.017], [4.925, 8.612, 6.503], [10.215, 4.62, 9.458], [4.45, 1.598, 8.994], [5.206, 7.167, 7.186], [7.628, 0.99, 14.332], [5.641, 7.363, 8.751], [8.546, 9.056, 5.585], [7.969, 6.52, 11.715], [4.771, 2.083, 7.481], [7.656, 3.997, 5.89], [1.237, 4.769, 10.032], [1.164, 9.407, 5.747], [3.706, 4.853, 8.081], [9.131, 0.048, 5.988], [4.913, 4.9, 9.195], [3.899, 6.18, 7.145], [6.628, 9.7, 10.144], [9.299, 10.493, 7.617], [5.962, 8.464, 16.861], [7.119, 6.0, 10.438], [1.681, 3.379, 10.76], [9.624, 7.906, 7.704], [9.97, 8.861, 11.303], [3.08, 7.501, 12.663], [8.093, 3.701, 11.98], [4.001, 10.284, 10.835], [0.422, 7.996, 5.338], [1.997, 0.97, 9.601], [0.98, 8.525, 11.829], [5.634, 6.196, 9.88], [3.931, 3.467, 7.249], [6.352, 2.299, 7.349], [4.395, 0.877, 6.438], [0.125, 0.099, 5.281], [2.744, 9.601, 5.488], [5.167, 8.923, 12.546], [1.229, 1.824, 16.806], [9.46, 7.758, 6.068], [9.047, 8.774, 14.854], [7.792, 2.586, 6.695], [8.871, 6.288, 5.848], [1.426, 5.956, 11.122], [5.778, 9.809, 15.93], [0.663, 6.709, 13.656], [8.246, 1.367, 5.705], [5.555, 9.964, 11.266], [8.867, 2.793, 7.906], [1.536, 1.269, 12.168], [2.251, 5.004, 8.78], [7.91, 5.144, 8.23], [4.85, 7.26, 12.639], [3.472, 9.816, 8.261], [10.193, 9.428, 9.771], [0.339, 6.526, 18.389], [10.67, 5.339, 20.111], [1.842, 9.024, 25.468], [3.504, 3.664, 19.478], [7.051, 7.56, 15.951], [0.516, 2.323, 21.108], [5.454, 5.325, 20.335], [7.085, 5.526, 25.471], [2.058, 6.112, 17.123], [3.362, 1.991, 21.766], [2.157, 7.274, 23.652], [9.9, 9.029, 25.419], [9.896, 5.533, 25.426], [6.45, -0.092, 20.638], [6.706, 8.83, 18.226], [5.937, 0.276, 25.04], [4.687, 3.783, 23.458], [8.529, 5.53, 23.949], [3.729, 9.025, 21.738], [4.79, 7.075, 21.317], [4.687, 0.276, 23.453], [7.413, 3.778, 23.656], [3.309, 6.604, 15.567], [7.412, 0.278, 23.655], [3.488, 5.526, 21.911], [4.643, 5.536, 25.416], [9.255, 7.558, 19.484], [2.614, 8.526, 15.178], [5.941, 3.778, 25.043], [4.659, 0.394, 21.338], [7.411, 7.278, 23.658], [4.444, 3.843, 21.246], [2.16, 0.276, 23.651], [9.939, 0.278, 23.465], [9.899, 2.027, 25.42], [7.086, 9.028, 25.471], [2.158, 3.78, 23.646], [3.275, 9.026, 23.935], [4.644, 9.029, 25.408], [10.055, 0.468, 21.356], [2.416, 8.889, 19.862], [0.694, 0.276, 25.046], [9.938, 3.78, 23.466], [5.937, 7.277, 25.044], [3.718, 0.141, 19.597], [0.695, 3.777, 25.047], [1.267, 7.633, 20.863], [0.692, 7.275, 25.05], [1.185, -0.101, 20.453], [1.841, 5.523, 25.47], [9.044, 9.014, 21.742], [1.842, 2.03, 25.462], [1.406, 2.703, 15.454], [1.348, 8.424, 18.229], [7.34, 1.687, 20.095], [3.278, 5.528, 23.938], [8.527, 9.028, 23.947], [4.644, 2.029, 25.407], [9.744, 3.857, 21.204], [7.086, 2.027, 25.467], [6.583, 7.753, 21.001], [4.633, 7.576, 16.963], [8.529, 2.027, 23.946], [9.964, 7.128, 21.337], [3.276, 2.029, 23.933], [8.5, 3.391, 19.692], [8.601, 1.998, 21.828], [9.94, 7.275, 23.465], [8.807, 5.528, 21.901], [5.773, 2.042, 13.589], [7.717, 8.901, 19.942], [4.686, 7.276, 23.455], [3.801, 7.391, 19.611], [2.662, 1.187, 17.256], [0.626, 2.585, 18.108], [2.15, 1.876, 19.666], [9.088, 3.234, 15.383], [6.769, 1.81, 18.174], [2.675, 9.887, 13.383], [8.663, 5.992, 14.905], [4.392, 3.185, 12.646], [4.588, 5.125, 16.282], [2.528, 3.139, 13.374], [4.21, 5.543, 18.45], [9.155, 7.488, 11.22], [0.903, 10.351, 14.231], [5.767, 2.301, 21.106], [6.826, 3.74, 12.991], [4.027, 0.951, 14.038], [5.014, 1.215, 16.92], [-0.012, 0.783, 16.434], [8.838, 0.274, 19.763], [8.783, 3.237, 17.54], [7.144, 9.427, 13.987], [0.37, 3.596, 13.392], [8.254, 0.863, 10.564], [4.916, 6.631, 14.127], [8.797, 2.293, 12.293], [0.234, 4.947, 15.064], [7.901, 3.428, 10.305], [0.686, 9.164, 16.187], [10.091, 4.974, 17.298], [9.801, 1.543, 14.175], [6.454, 4.98, 15.267], [7.194, 4.674, 17.122]]}, "run_times": ["melt and quench of 2 cells with the learned potential PET-MAD, 64 runs (177 atoms): 2,506 to 5,642 s each on 4 vCPUs (AMD EPYC, Intel Xeon).", "r²SCAN relaxation in VASP, 128 runs (177 atoms): 2,319 to 20,330 s each on 16 vCPUs (AMD EPYC, Intel Xeon).", "HSE06 single point in VASP, 4 runs (177 atoms): 1,984 to 5,320 s each on 16 vCPUs (AMD EPYC)."]}